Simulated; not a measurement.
{"step": "Ir(Me-amd)(CO)2* → Ir(CH3NC(CH3)NCH2)(CO)2* + H*", "covered_by": "O*, 12 in the cell, or 7.4 a nm²", "abbreviations": {"Me-amd": "N,N'-dimethylacetamidinate, C4H9N2"}, "face": "Ir(111)", "about": "Part of a network of reactions for the thermal atomic layer deposition of Ir on itself. The slab was cut from the crystal at rev-vdW-DF2's lattice (a = 3.859 Å), and is 11.1 Å thick, with its lowest 67% of atoms held. In rev-vdW-DF2's tests of this slab with Cl, CO and an adatom, a finer k-mesh than the energies' moved an energy of adsorption by up to 0.02 eV (1.0%), a wider cell (where the site was the same) by 0.05 eV (2.3%), and more held layers by 0.06 eV (2.9%), where the percentages are of those energies' mean size.", "method": "Plane-wave PAW DFT in our DFT code. rev-vdW-DF2 made the structures and vibrations, from starts that learned potentials proposed, and r²SCAN+rVV10, optB88-vdW and RPBE are single points on those structures. optB88-vdW is close kin to rev-vdW-DF2, so their agreement shows little. RPBE has no dispersion, so it binds large fragments too weakly, to the slab and to each other. A star marks what is adsorbed. Energies are electronic, with no zero-point energy unless they say so. PET-MAD ran with D3 dispersion. The slab is Ir150, with its lowest 100 atoms held, in a cell of 1.61 nm² by 30 Å, with a dipole correction. Its k-mesh is 2×2 shifted for structures and 3×3 shifted for energies, which are extrapolated from a Gaussian smearing of 0.2 eV. Each energy had a search for lower electronic states. rev-vdW-DF2's also tested for a magnet, and the other methods have spin only where it found one. In a bond or a structure the slab's atoms are marked (s) and the layer's (l), and z is from the slab's highest atom under the layer alone. Atoms count as bonded within 1.22 times the sum of their covalent radii plus 0.1 Å, and hollows of different stacking aren't told apart. Wavenumbers are with the slab held still, so by the reduced mass the stretch of a bond to one of its atoms is too low, by up to about half where that atom is much the lighter. The layer is held still too, so the stretch of a heavy atom's bond to one of its light atoms can be several times too low. The layer's copies are spectators, and whatever the equation names is added to them. Every structure has that same count, which stay whole on the slab but are arranged anew, and its energy is taken against the layer alone, as its own search arranged it, which needn't be the lowest way. What is added can squeeze the spectators into the rest of a small cell, which can cost more than on a wide face at this coverage. Only a metal atom that is added, bare or in a complex, may bond to spectators, and not if one of its ligands is their like. Any other bond to one counts as another species, and so as another step. Whether such a layer would form, or last at a process's temperature, isn't tested here. Each reactant and product is at its lowest found, in a cell of its own with the whole layer. But Ir(Me-amd)(CO)2* was sought by landing the free molecule, so a lower form may lie behind a barrier. A path may pass through such a form, and the values still count from the given one.", "the_layer_alone_in_rev-vdW-DF2": {"copies_by_their_bonds": {"O to 3 Ir": 12}}, "search": "The learned potential PET-MAD began 18 scans and 40 guesses with the bonds half made, tried tops in 64 further arrangements of the spectators, and refined the lowest. DFT tried 3 of its lowest paths, and a lower one may exist. Moves between sites, of the spectators too, are taken to be faster than the step.", "known_errors": ["Against 15 barriers of small molecules on Ru, Rh, Ir and NiAl, derived from measurements (three are those of functionals that match molecular beams, one of them RPBE), the mean absolute error was 0.41 eV (46% of the mean size) in rev-vdW-DF2, 0.50 (55%) in r²SCAN+rVV10, 0.35 (39%) in optB88-vdW and 0.16 (18%) in RPBE. On average rev-vdW-DF2 put the 7 from the gas 0.56 eV (77%) too low, the 5 splittings on the surface 0.29 eV (31%) too low and the 3 recombinations 0.28 eV (22%) too high. In rev-vdW-DF2, 29 differences between them of over 0.2 eV (0.87 on average) were 58% off, and 86% had the right sign. So rev-vdW-DF2 missed our pass mark (0.2 eV and 25%, with differences under 50% off and 85% right in sign). RPBE met it. Trends between faces are barely tested. No measured case had a halogen, a precursor or a large ligand, or was on Mo or a silicide.", "In all 26 whole reactions that were checked against tabulated enthalpies (of metal halides, carbonyls and RuO₄), all four methods put the way from the gaseous precursor to the film too far uphill, by a mean 1.6 to 1.9 eV a molecule (47% to 57% of the mean size). Their spread doesn't show this error, and how it's shared among the steps is unknown.", "That check is of clean faces. Among spectators only two values were checked, water's binding among O on Ru and CO's barrier to burning among O on Rh (with 0.44 of a layer, against the measured 0.5), and the mean absolute error was 0.18 eV (20% of the mean size) in rev-vdW-DF2, 0.33 (37%) in r²SCAN+rVV10, 0.18 (21%) in optB88-vdW and 0.27 (30%) in RPBE. These are too few for a pass.", "A lower arrangement may exist. A fragment that is no step's reactant has seldom had such a start.", "Of 161 random states and tops on covered faces, a search twice as long from another seed found one lower by over 0.1 eV for 29 (18%), by 1.12 eV at most, and only a higher one for 25. It found one for 1 of the 2 that had none.", "In 14 random cases with no spin in the narrower cells, VASP's r²SCAN+rVV10 gave the saddles' heights over their two ends within 0.008 eV of this program's on average (1.0% of their mean size), and 0.04 eV at worst."], "outcome": "The top is a saddle that was converged on DFT's forces, with a negative curvature along its mode. DFT relaxations from its two sides gave the structures before and after it. Those could stop at 0.05 eV/Å, so either may be a shelf and no true minimum.", "top_above_the_reactants_eV": {"covered": {"rev-vdW-DF2": 0.63, "r²SCAN+rVV10": 0.77, "optB88-vdW": 0.65}, "clean": {"rev-vdW-DF2": 0.47, "r²SCAN+rVV10": 0.4, "optB88-vdW": 0.52, "RPBE": 1.27}}, "top_above_the_free_molecule_eV": {"covered": {"rev-vdW-DF2": -1.64, "r²SCAN+rVV10": -2.23, "optB88-vdW": -1.6, "RPBE": 0.88, "range": "3.11 eV, 196% of their mean size (0.63 eV without RPBE)", "signs": "differ, but only by RPBE's"}, "clean": {"rev-vdW-DF2": -2.92, "r²SCAN+rVV10": -3.56, "optB88-vdW": -2.84, "RPBE": -0.19}}, "rise_of_the_top_from_the_clean_face_eV": {"rev-vdW-DF2": 1.28, "r²SCAN+rVV10": 1.33, "optB88-vdW": 1.24, "RPBE": 1.07, "range": "0.26 eV, 21% of their mean size (0.09 eV without RPBE)", "signs": "agree"}, "entrance": "PET-MAD pressed the molecule through the layer onto the slab and lifted it off in several ways, and DFT relaxed only the highest point of the lowest one or two, with the height of its centre held and springs that keep its bonds from stretching far, which can raise it. A point whose layer then moved by over 0.8 Å is passed over, so the easiest way in may be lower. It lay 3.4 Å from the slab, and at -1.25 eV against the free molecule in rev-vdW-DF2. So no clear barrier over the gas was seen, but the potential may hide one further in. In rev-vdW-DF2 it takes 0.6 eV/Å to hold it there, so it's on a steep slope, and the top lies elsewhere.", "rates": {"about": "By transition-state theory, at kT/h over the highest in free energy of the top and the two sides, with no tunnelling, diffusion or count of equivalent paths. Where two fragments meet, a constant is per site, and is to be multiplied by both coverages. The adsorbate's atoms vibrate harmonically on a rigid slab, with imaginary modes and those under 50 cm⁻¹ raised to that, which understates the entropy of what is loosely bound. They leave out the layer's own vibrations and the entropy of its arrangements. The products apart have no energy here, so no rise to them is counted.", "°C": [200, 300, 400], "forward": {"rev-vdW-DF2_zero_point_change_to_the_top_eV": -0.19, "rev-vdW-DF2_prefactor_over_the_top_at_300_°C_per_s": "1.1e+14", "log10_rate_constant_per_s": {"rev-vdW-DF2": [9.2, 10.2, 10.9], "r²SCAN+rVV10": [7.7, 8.9, 9.8], "optB88-vdW": [9.0, 10.0, 10.7], "RPBE": [13.0, 13.1, 13.1], "range": [5.3, 4.2, 3.3], "range_without_RPBE": [1.5, 1.3, 1.1]}}, "from_the_gas": {"about": "Of an ideal gas that is trapped at every collision, and then either leaves or takes this step, on 15 sites a nm². It assumes a free way to where the path begins, which may be a ready hole in the layer, so the real chance may be orders of magnitude lower.", "collisions_per_site_and_s_at_10_Pa": [4400.0, 4000.0, 3700.0], "log10_chance_per_collision_if_the_way_in_is_free": {"rev-vdW-DF2": [0.0, 0.0, 0.0], "r²SCAN+rVV10": [0.0, 0.0, 0.0], "optB88-vdW": [0.0, 0.0, 0.0], "RPBE": [-17.5, -16.0, -14.9], "range": [17.5, 16.0, 14.9], "range_without_RPBE": [0.0, 0.0, 0.0]}}}, "in_rev-vdW-DF2": {"apart": {"Ir(Me-amd)(CO)2*": "Ir to 1 Ir; N to 1 Ir (×2); C to 1 Ir"}, "along_the_path": {"before": {"eV_against_the_top_on_the_structures_mesh": -0.71, "parting_C2–H4_Å": 1.11, "bonded": "Ir to 3 Ir; C to 1 Ir (×2)"}, "top": {"eV_against_the_top_on_the_structures_mesh": 0.0, "parting_C2–H4_Å": 2.11, "bonded": "Ir to 3 Ir; H to 1 Ir; C to 1 Ir (×2)"}, "after": {"eV_against_the_top_on_the_structures_mesh": -0.01, "parting_C2–H4_Å": 2.35, "bonded": "Ir to 3 Ir; H to 1 Ir; C to 1 Ir (×2)"}}, "at_the_top": {"bonds_to_the_slab_Å": {"Ir1–Ir(s)": [2.61, 2.73, 2.74], "H4–Ir(s)": [1.6], "C17–Ir(s)": [1.95], "C19–Ir(s)": [1.96]}, "own_bonds_Å": {"Ir1–N6": 2.08, "C2–N6": 1.29, "N6–C7": 1.4, "C7–C8": 1.48, "Ir1–N12": 2.12, "C7–N12": 1.3, "N12–C13": 1.45, "Ir1–C17": 2.07, "C17–O18": 1.18, "Ir1–C19": 2.04, "C19–O20": 1.18}, "bader_charge_e": 0.35, "bader_charges_e": {"Ir1": 0.61, "C2": 0.62, "N6": -1.16, "C7": 0.97, "C8": 0.02, "N12": -1.09, "C13": 0.33, "C17": 0.82, "O18": -1.06, "C19": 0.81, "O20": -1.06}, "work_function_eV": {"the_layer_alone": 6.26, "with_it": 4.7}, "wavenumbers_cm-1": "69i 48 58 67 78 87 94 107 129 136 156 190 206 223 238 243 289 312 342 417 432 438 448 470 479 502 511 558 571 579 675 786 914 932 1007 1061 1090 1128 1152 1260 1357 1382 1398 1412 1419 1432 1439 1535 1607 1798 1817 2062 2929 2945 2993 2997 3022 3062 3068 3142", "to_the_nearest_spectators_Å": ["H15–O(l) 2.32", "O18–O(l) 2.80", "O20–O(l) 2.89"], "structure_Å": "Ir1 0.00 0.00 2.16; C2 -2.45 -1.44 3.54; H3 -2.09 -2.43 3.27; H4 -2.62 -1.82 1.47; H5 -3.39 -1.33 4.09; N6 -1.71 -0.41 3.28; C7 -1.92 0.92 3.68; C8 -3.14 1.42 4.35; H9 -4.03 1.06 3.80; H10 -3.16 2.51 4.36; H11 -3.21 1.04 5.38; N12 -0.85 1.56 3.31; C13 -0.58 2.95 3.63; H14 -0.75 3.13 4.70; H15 -1.23 3.61 3.03; H16 0.46 3.18 3.38; C17 1.95 0.70 2.06; O18 2.62 0.93 3.00; C19 0.55 -1.97 2.06; O20 0.78 -2.67 2.98; Ir(s) 0.35 -1.78 0.12; Ir(s) -1.03 0.63 -0.15; Ir(s) 1.71 0.64 0.12; Ir(s) -2.41 -1.75 -0.12; O(l) -2.38 4.52 1.23; O(l) 4.41 2.15 1.23; O(l) 0.35 -4.91 1.21"}}, "notes": ["In RPBE the reactant lies above the free molecule at this structure, so barriers and rates from that state mean little there."], "run_times": ["a search for a fragment's layers with the learned potential PET-MAD (179 atoms): 2,130 s on 16 vCPUs (AMD EPYC).", "anneals by molecular dynamics, and relaxations with a learned potential, and not DFT (162 atoms): 146 s on one shared H100.", "relaxations with a learned potential, and not DFT (162 atoms): 1 s on one shared H100.", "rev-vdW-DF2 relaxation of a slab in our DFT code, 4 runs (162 atoms): 179 to 242 s each on 16 vCPUs (AMD EPYC).", "a run of our DFT code that needed more memory, 3 runs (162 to 182 atoms): 199 to 470 s each on 16 vCPUs (AMD EPYC, Intel Xeon).", "rev-vdW-DF2 single point on a slab in our DFT code, with a search for lower electronic states, 3 runs (162 to 182 atoms): 773 to 1,369 s each on 32 vCPUs (AMD EPYC, Intel Xeon).", "a search for a fragment's poses with the learned potential PET-MAD (170 atoms): 3,272 s on 16 vCPUs (AMD EPYC).", "a search for a step's saddles with the learned potential PET-MAD, 2 runs (170 to 182 atoms): 2,171 to 2,302 s each on 16 vCPUs (Intel Xeon).", "a search for a fragment's poses among spectators with the learned potential PET-MAD (182 atoms): 1,852 s on 16 vCPUs (Intel Xeon).", "rev-vdW-DF2 search for a saddle and its ends in our DFT code, with the learned potential PET-MAD choosing the steps (182 atoms): 7,820 s on 16 vCPUs (AMD EPYC).", "r²SCAN+rVV10 single point on a slab in our DFT code, with a search for lower electronic states, 2 runs (162 to 182 atoms): 582 to 698 s each on 16 vCPUs (AMD EPYC).", "optB88-vdW single point on a slab in our DFT code, with a search for lower electronic states, 2 runs (162 to 182 atoms): 315 to 402 s each on 16 vCPUs (AMD EPYC, Intel Xeon).", "RPBE single point on a slab in our DFT code, with a search for lower electronic states, 2 runs (162 to 182 atoms): 204 to 392 s each on 16 vCPUs (AMD EPYC, Intel Xeon).", "rev-vdW-DF2 single point on a slab in our DFT code, with a search for lower electronic states (162 atoms): 308 s on 16 vCPUs (Intel Xeon).", "rev-vdW-DF2 force constants of an adsorbate by finite differences in our DFT code, 4 runs (182 atoms): 1,750 to 3,925 s each on 16 vCPUs (AMD EPYC, Intel Xeon)."]}